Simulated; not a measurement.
{"formula": "La4AsP2Te", "space_group": "P2/m", "property": "orbital make-up of the electronic states", "method": {"name": "r²SCAN+rVV10, with Löwdin's projections of the states", "program": "our DFT code", "known_error": "In our tests on 61 crystals, our DFT code and VASP agreed within 0.05 eV on a centre and 1 point on a share nine times in ten, but another choice of orbitals often changes a share by 10 to 60% of itself, and typically moves a centre by 0.1 eV, or by 0.3 for an early metal's d and 0.7 for a metal's p."}, "notes": ["Our DFT code projects the states on free atoms' orbitals, made orthogonal by Löwdin's method, and our own script averages over energy, so counts and shares are approximate.", "A shell's centre is the mean energy of the middle 80% of its filled states, over all its element's atoms, and its marks are the means around their 10% and 90% points. Its count includes its share of the bonds, so a formally empty shell has one too.", "Energies are from the Fermi level, and states are counted down to −12 eV, or −17 for La 5d, As 4s, As 4p, P 3p, Te 5s and Te 5p. A shell may have gaps between its marks, so its centre is a mean and needn't be a level. Weight in a distant band can pull a mark far out, and the centre too.", "Densities of states are of both spins, and are converged to about 5%, except beside narrow peaks and in dips. Those at the Fermi level are averaged over about 0.1 eV, so beside a steep edge they take in its tail.", "The rest of the states lies in shells that aren't named, such as most elements' outer s, or in no orbital, as between the atoms. Most metals' empty p shells aren't projected on, so their neighbours' counts and shares take in part of that weight.", "The d shell of La is wide enough to take in part of the neighbours' states, so its weight in the filled states and at the Fermi level can be too high.", "The f shell of La is empty in the free atom, so its count is mixed in from other states, and its weight in the filled states and at the Fermi level depends much on the projection.", "These states are calculated without spin–orbit coupling, which would split Te 5p."], "structure": {"cell": {"a": 7.561, "b": 4.348, "c": 7.599, "beta": 109.27}, "sites": [["La", "2m", 0.2334, 0, 0.7291], ["La", "2n", 0.245, 0.5, 0.2626], ["As", "1a", 0, 0, 0], ["P", "1f", 0, 0.5, 0.5], ["P", "1g", 0.5, 0, 0.5], ["Te", "1e", 0.5, 0.5, 0]], "relaxed_in": "r²SCAN+rVV10", "starting_structure": "a calculated one from the Alexandria database"}, "values": {"filled_shells": {"La 5d": {"electrons_per_atom": 2.0, "centre_eV": null, "lower_mark_eV": null, "upper_mark_eV": -1.0}, "La 4f": {"electrons_per_atom": 0.2, "centre_eV": -2.13, "lower_mark_eV": -5.2, "upper_mark_eV": -0.7}, "As 4s": {"electrons_per_atom": 1.5, "centre_eV": -10.19, "lower_mark_eV": -10.3, "upper_mark_eV": -9.7}, "As 4p": {"electrons_per_atom": 3.8, "centre_eV": -2.14, "lower_mark_eV": -3.1, "upper_mark_eV": -1.5}, "P 3p": {"electrons_per_atom": 3.8, "centre_eV": -2.44, "lower_mark_eV": -3.3, "upper_mark_eV": -1.7}, "Te 5s": {"electrons_per_atom": 1.6, "centre_eV": -11.82, "lower_mark_eV": -11.9, "upper_mark_eV": -11.5}, "Te 5p": {"electrons_per_atom": 4.4, "centre_eV": -3.57, "lower_mark_eV": -4.2, "upper_mark_eV": -2.3}}, "states_at_the_fermi_level_per_eV_per_atom": 0.27, "mean_states_per_eV_per_atom_in_ranges_from_the_fermi_level": {"−1.5 to 0 eV": 0.16, "−0.3 to 0 eV": 0.23, "0 to 0.3 eV": 0.39, "0 to 1.5 eV": 0.61}, "shares_at_the_fermi_level_percent": {"La 5d": 75, "La 4f": 10, "P 3p": 5, "As 4p": 4, "Te 5p": 2, "the rest": 4}, "states_at_the_fermi_level_per_eV_per_atom_of_its_element": {"La 5d": 0.4, "La 4f": 0.054, "As 4s": 0.001, "As 4p": 0.077, "P 3p": 0.056, "Te 5s": 0.001, "Te 5p": 0.053}}, "ground_state": {"method": "r²SCAN+rVV10", "program": "our DFT code", "energy_above_hull_meV_per_atom": 15, "magnetic_order": "none"}, "notes_on_the_results": {"notes": ["Part of La 5d lies far down, among the s bands, which pull its lower mark down to −8.4 eV, and can pull its centre too, which comes out at −2.96 eV, so neither is given as a value.", "Within 1.5 eV of the Fermi level the density of states, per eV and atom and averaged over about 0.1 eV, is highest (1.20) at the upper end of that range. Within 1.5 eV of the Fermi level it is lowest (0.015) at −0.90 eV."]}, "run_times": {"this_property": ["Our DFT code, r²SCAN+rVV10 single point with density of states (8 atoms, 200 k-points, 1,215-point k-mesh for the density of states): 39 s on 16 vCPUs (AMD EPYC)."]}}